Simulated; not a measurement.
{"formula": "CaFe2(HPO4)(PO4)2", "space_group": "P2_1/c", "property": "effective masses", "method": {"name": "r²SCAN+U without spin–orbit coupling or phonons, as the bare bands' conductivity masses, averaged over each edge's carriers at 300 K", "program": "The DFT code and BoltzTraP2 26.3.1"}, "notes": ["A carrier's mass is the harmonic mean over directions.", "The distance to the next band is the least at one k-point, among the states within 0.1 eV of the edge.", "The moments are held in their order, which a real crystal may have lost at 300 K. Another order, even of nearly the same energy, can halve or double a heavy mass.", "Values are capped at 50 mₑ. A heavier mass is only rough, and the interpolation's noise can make it far too light.", "These masses can depend strongly on the U, and with the same U two codes differed by a quarter in one of our tests. Real carriers in such a crystal may hop as small polarons, which are left out.", "The remaining notes are on the crystal's structure and ground state.", "In our tests on oxides, the gap in r²SCAN with a U missed measured ones by 0.5 eV on average, and was about as often too wide as too narrow.", "r²SCAN+U can choose the wrong magnetic order, or give one to a crystal that really has none."], "caution": "Some of these results are doubtful; see the notes after them.", "structure": {"cell": {"a": 6.383, "b": 19.835, "c": 9.01, "beta": 133.58}, "sites": [["Ca", "4e", 0.201, 0.0799, 0.0569], ["Fe", "4e", 0.3131, 0.0983, 0.718], ["Fe", "4e", 0.3429, 0.7109, 0.4019], ["H", "4e", 0.3345, 0.0587, 0.4066], ["P", "4e", 0.1394, 0.2469, 0.0861], ["P", "4e", 0.1723, 0.5505, 0.2871], ["P", "4e", 0.3032, 0.6222, 0.8852], ["O", "4e", 0.0049, 0.7007, 0.3698], ["O", "4e", 0.0037, 0.1064, 0.7167], ["O", "4e", 0.045, 0.5222, 0.3673], ["O", "4e", 0.0774, 0.0795, 0.4278], ["O", "4e", 0.0891, 0.7128, 0.109], ["O", "4e", 0.3119, 0.1993, 0.0684], ["O", "4e", 0.3309, 0.6002, 0.736], ["O", "4e", 0.3494, 0.4997, 0.2819], ["O", "4e", 0.3497, 0.2002, 0.7608], ["O", "4e", 0.3969, 0.6072, 0.4362], ["O", "4e", 0.3975, 0.6934, 0.9583], ["O", "4e", 0.5047, 0.5735, 0.0786]], "relaxed_in": "r²SCAN+U (U = 2.5 eV on Fe)", "starting_structure": "a calculated one from the Materials Project"}, "values": {"electron_mass_mₑ": "over 50", "electron_masses_by_direction_mₑ": {"at 2° from c": "over 50", "at 2° from the normal to the bc plane": "over 50", "along b": "over 50"}, "electron_density_of_states_mass_mₑ": 26, "effective_density_of_conduction_states_at_300_K_per_cm3": 3.3e+21, "distance_to_the_next_conduction_band_of_its_spin_eV": 0.0, "hole_mass_mₑ": 7.4, "hole_masses_by_direction_mₑ": {"at 6° from [10−1]": 3.2, "at 20° from [101]": 12, "along b": "over 50"}, "hole_density_of_states_mass_mₑ": 7.0, "effective_density_of_valence_states_at_300_K_per_cm3": 4.7e+20, "distance_to_the_next_valence_band_of_its_spin_eV": 0.0}, "ground_state": {"method": "r²SCAN+U", "program": "dft", "energy_above_hull_meV_per_atom": 0, "magnetic_order": "antiferromagnetic"}, "notes_on_the_results": {"notes": ["Electrons: 260 mₑ at 2° from c, 2500 at 2° from the normal to the bc plane and 4800 along b, with a harmonic mean of 680. Their density-of-states mass, with all bands and valleys, is 25.7 mₑ. Two bands of one spin meet at the edge, to within 5 meV.", "Holes: 3.18 mₑ at 6° from [10−1], 11.5 at 20° from [101] and 600 along b, with a harmonic mean of 7.45. Their density-of-states mass, with all bands and valleys, is 7.04 mₑ. At the edge's own wavevector, the next band of its spin lies 0.01 eV lower. Among the states within 0.1 eV of the edge, that vertical distance falls to zero.", "The magnetic cell is twice as large as the crystal's primitive cell. That folds the bands, so the next band can be the same one, brought from another wavevector."], "on_the_method": {"known_error": "We have no test on magnets or on bands as narrow as its electrons' and holes', whose masses depend strongly on the functional and the U, and whose real carriers often hop as small polarons."}}, "run_times": {"this_property": ["r²SCAN+U single point with band energies, 11 runs (152 atoms, 24 k-points, spin-polarised): from 79 s (bands at 1 k-point) to 29 min (bands at 108 k-points) on 16 vCPUs, summing to 1.7 h.", "BoltzTraP2, band interpolation and Boltzmann transport (152 atoms, 52 bands, 159 irreducible k-points): 10 s on 4 vCPUs (AMD EPYC).", "Together these used 27 vCPU-hours."]}}